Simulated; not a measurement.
{"material": "amorphous Zr₅₇La₃₃Y₁₀ oxide", "family": "amorphous high-κ oxides", "design": {"base": "Zr", "second": "Y", "second_percent": 10, "third": "La", "third_percent": 33, "fourth": null, "fourth_percent": 0, "nitrogen": 0}, "nominal_atomic_percent": {"La": 11.85, "O": 64.09, "Y": 3.59, "Zr": 20.47}, "method": "One cell of this glass, which learned potentials quenched from the melt and DFT then relaxed. One cell's values scatter about the glass's. Springs kept the hot anions from pairing. So fast a quench leaves more disorder than a real glass has, and the composition may really crystallise or unmix. VASP then calculated the cells in r²SCAN+rVV10 at one k-point, without spin. A cell counts as relaxed if no force is over 0.15 eV/Å. A learned potential proposes how the ions follow a strain or a field, and directions in which it slides are pinned. That can leave one cell's modulus a fifth too high. The moduli are Voigt's averages, an upper bound. Neighbours are counted within 1.32 times the cation's usual distance to its three nearest anions, and their means are over the cations. The mean bond length averages each kind of bond's median. The formation energy is from the elements' crystals and molecules, whose runs had their own cutoff and k-meshes, with no correction. The electrons' responses are plain r²SCAN's. The spectrum is of independent electrons on a finer mesh, with the empty bands raised by HSE06's shift. Tauc's line is fitted where α is 30,000 to 200,000 per cm, and no gap is given where it ends well below the cells' lowest transitions. The index is at 633 nm, from ε∞ in a finite field, with that spectrum's dispersion.", "check_against_measurements": {"summary": "Against measurements on dense films and bulk glasses of oxides and oxynitrides, this method's mean error, and its root-mean-square error in a change, were: density 1% low and 5% (45 cases); Young's modulus 18% low and 21% (29 cases); index 1% high and 3% (34 cases); dielectric constant κ 3% low and 37% (76 cases); Tauc gap 13% low and 23% (31 cases, and 1 with no value). Over amorphous materials of all sorts, they were 1% high and 2% for 50 bond lengths, and 1% high and 13% for 53 coordination numbers. No formation energy or thermal conductivity was compared.", "properties": {"density": {"bar": "met", "least_change_taken_as_resolved": "12%"}, "Young's modulus": {"bar": "missed, with an error in a change of 21% (23% among films), against a bar of 11% and 64% for predicting no change", "least_change_taken_as_resolved": "26%"}, "refractive index": {"bar": "missed, with an error in a change of 4.1% among films, against a bar of 3.5% and 19% for predicting no change", "least_change_taken_as_resolved": "7%"}, "dielectric constant κ": {"bar": "missed, with an error in a change of 37% (45% among films), against a bar of 15% and 90% for predicting no change", "least_change_taken_as_resolved": "57%"}, "Tauc gap": {"bar": "missed, with an error in a change of 23%, against a bar of 9% and 39% for predicting no change", "least_change_taken_as_resolved": "26%"}, "mean bond length": {"bar": "missed, with an error in a change of 2.7% among films, against a bar of 2% and 22% for predicting no change", "least_change_taken_as_resolved": "4%"}, "mean coordination number": {"bar": "missed, with an error in a change of 13% (15% among films), against a bar of 10% and 69% for predicting no change", "least_change_taken_as_resolved": "17%"}}}, "known_limit": "In the comparison with measurements, five of nine films with much La or Zr had a calculated κ of 1.6 to 1.8 times the measured one, though two of LaLuO₃ had a third too little. So a rise in κ that comes from adding either may not be real.", "atoms_in_the_cell": {"La": 12, "O": 64, "Y": 4, "Zr": 20}, "density_g_per_cm3": 5.815, "youngs_modulus_gpa": 107.983, "mean_coordination": 6.722, "mean_bond_length_angstrom": 2.278, "formation_energy_ev_per_atom": -3.737, "static_dielectric_constant": 24.656, "refractive_index": 2.125, "tauc_gap_ev": 5.256, "bulk_modulus_gpa": 92.453, "shear_modulus_gpa": 41.362, "electronic_dielectric_constant": 4.373, "hse06_gap_between_levels_at_gamma_ev": 5.109, "failures": [], "structure_from_the_learned_potential": {"cubic_cell_side_angstrom": 11.176, "positions_angstrom": {"La": [[1.508, 4.637, 6.714], [9.156, 3.339, 6.379], [6.566, 8.993, 3.771], [8.179, 7.864, 0.482], [6.054, 1.229, 8.298], [1.047, 1.189, 7.507], [1.401, 6.33, 1.187], [0.645, 10.114, 10.477], [4.005, 0.229, 4.967], [3.285, 3.493, 3.214], [8.804, 0.134, 1.522], [7.331, 4.996, 9.26]], "O": [[2.441, 0.5, 3.139], [1.332, 10.077, 7.915], [1.129, 5.182, 9.044], [5.855, 4.074, 2.594], [9.502, 9.73, 10.991], [9.263, 7.976, 8.885], [6.239, 0.157, 4.245], [10.632, 4.907, 5.505], [0.383, 4.814, 2.69], [5.504, 6.701, 4.742], [1.765, 1.044, 10.096], [6.714, 6.512, 7.392], [10.226, 7.379, 2.236], [10.794, 2.886, 8.415], [6.824, 9.349, 9.212], [4.446, 8.131, 8.582], [6.522, 6.851, 2.172], [7.943, 0.094, 7.477], [4.124, 9.292, 3.694], [10.324, 0.243, 9.01], [2.465, 3.099, 8.441], [4.508, 10.931, 9.496], [10.613, 2.107, 11.103], [0.857, 10.153, 4.722], [4.707, 2.455, 4.678], [5.398, 3.822, 8.143], [2.745, 3.325, 11.097], [8.117, 1.657, 5.192], [7.85, 0.546, 10.129], [3.635, 10.592, 0.688], [0.645, 10.062, 1.763], [2.757, 8.455, 6.302], [9.301, 10.12, 3.743], [10.499, 0.981, 5.793], [8.916, 5.916, 10.691], [5.935, 7.491, 10.826], [8.072, 3.219, 11.066], [5.103, 9.943, 6.687], [0.679, 7.494, 10.395], [7.276, 9.654, 1.717], [9.337, 5.422, 7.917], [4.492, 2.0, 1.554], [10.898, 7.628, 4.954], [0.003, 4.711, 11.165], [8.745, 4.686, 2.954], [7.4, 1.906, 2.148], [7.599, 8.944, 6.028], [10.5, 1.762, 2.734], [5.523, 4.719, 11.006], [3.279, 6.045, 10.566], [3.472, 5.643, 7.909], [3.32, 0.621, 7.146], [0.639, 7.162, 7.626], [7.94, 2.856, 8.301], [1.599, 2.374, 5.105], [1.752, 8.014, 3.005], [9.979, 9.536, 6.862], [3.472, 5.754, 2.408], [5.148, 2.284, 10.217], [2.696, 8.998, 9.824], [8.392, 6.695, 4.562], [6.905, 4.093, 5.218], [3.187, 5.117, 5.174], [3.819, 8.139, 1.071]], "Y": [[9.104, 7.28, 6.613], [3.381, 7.198, 4.349], [9.921, 3.574, 1.451], [5.156, 5.088, 6.374]], "Zr": [[3.404, 9.925, 7.907], [0.748, 8.832, 6.395], [3.585, 1.262, 11.002], [6.615, 2.185, 4.015], [4.67, 9.087, 10.569], [10.963, 8.946, 3.283], [4.894, 6.322, 1.003], [8.823, 10.016, 8.959], [0.565, 1.025, 4.062], [10.219, 5.857, 3.791], [10.486, 6.228, 9.445], [2.375, 7.046, 9.015], [6.974, 5.532, 3.701], [0.947, 3.237, 10.077], [6.217, 8.486, 7.537], [6.179, 2.965, 0.843], [9.188, 1.943, 9.654], [2.732, 9.77, 2.289], [3.889, 4.214, 9.464], [8.826, 10.891, 5.72]]}}, "structure_relaxed_by_dft": {"cubic_cell_side_angstrom": 11.163, "positions_angstrom": {"La": [[1.475, 4.656, 6.719], [9.165, 3.347, 6.393], [6.62, 8.931, 3.762], [8.138, 7.883, 0.414], [6.032, 1.198, 8.294], [1.024, 1.184, 7.489], [1.405, 6.315, 1.189], [0.64, 10.127, 10.484], [4.081, 0.203, 4.994], [3.225, 3.462, 3.265], [8.794, 0.126, 1.499], [7.305, 4.986, 9.257]], "O": [[2.472, 0.513, 3.182], [1.304, 10.059, 7.916], [1.148, 5.177, 9.059], [5.899, 4.028, 2.623], [9.487, 9.737, 10.936], [9.28, 7.963, 8.86], [6.421, 0.129, 4.42], [10.585, 4.963, 5.528], [0.414, 4.778, 2.707], [5.504, 6.683, 4.747], [1.743, 1.068, 10.074], [6.699, 6.467, 7.386], [10.261, 7.336, 2.205], [10.778, 2.899, 8.386], [6.853, 9.345, 9.155], [4.429, 8.124, 8.6], [6.518, 6.825, 2.158], [7.959, 0.176, 7.426], [4.166, 9.285, 3.699], [10.319, 0.258, 8.986], [2.455, 3.102, 8.428], [4.485, 10.931, 9.504], [10.588, 2.09, 11.086], [0.873, 10.117, 4.688], [4.743, 2.432, 4.717], [5.371, 3.792, 8.137], [2.721, 3.339, 11.091], [8.256, 1.737, 5.052], [7.823, 0.549, 10.081], [3.558, 10.591, 0.69], [0.64, 10.061, 1.776], [2.76, 8.471, 6.306], [9.261, 10.06, 3.704], [10.504, 0.926, 5.763], [8.891, 5.916, 10.69], [5.913, 7.485, 10.795], [8.061, 3.206, 11.07], [5.107, 9.961, 6.732], [0.678, 7.502, 10.387], [7.231, 9.649, 1.679], [9.326, 5.415, 7.933], [4.442, 2.014, 1.57], [10.908, 7.606, 4.933], [11.143, 4.709, 11.148], [8.749, 4.632, 2.999], [7.335, 1.822, 2.129], [7.581, 8.932, 6.055], [10.496, 1.733, 2.702], [5.502, 4.708, 11.005], [3.271, 6.054, 10.559], [3.479, 5.649, 7.897], [3.29, 0.611, 7.124], [0.659, 7.133, 7.591], [7.915, 2.873, 8.293], [1.557, 2.436, 5.069], [1.764, 8.001, 3.001], [9.941, 9.526, 6.82], [3.475, 5.719, 2.412], [5.145, 2.273, 10.225], [2.673, 9.001, 9.812], [8.38, 6.753, 4.498], [6.915, 4.093, 5.231], [3.169, 5.107, 5.173], [3.801, 8.136, 1.093]], "Y": [[9.093, 7.249, 6.592], [3.378, 7.185, 4.349], [9.914, 3.563, 1.449], [5.139, 5.044, 6.363]], "Zr": [[3.378, 9.912, 7.912], [0.723, 8.838, 6.38], [3.561, 1.273, 10.997], [6.647, 2.213, 4.016], [4.632, 9.09, 10.582], [10.94, 8.922, 3.265], [4.878, 6.323, 0.997], [8.836, 10.004, 8.874], [0.562, 1.023, 4.058], [10.22, 5.847, 3.771], [10.47, 6.221, 9.455], [2.369, 7.046, 8.999], [6.982, 5.517, 3.696], [0.938, 3.228, 10.066], [6.19, 8.441, 7.528], [6.157, 2.946, 0.845], [9.158, 1.944, 9.632], [2.73, 9.767, 2.324], [3.862, 4.22, 9.45], [8.725, 10.92, 5.638]]}}, "run_times": ["melt and quench on the learned potential PET-MAD-S 1.6 (with VASP's single points, to correct its pressure), 6 runs (98 to 103 atoms): 11,632 to 12,731 s each on 4 vCPUs (AMD EPYC).", "r²SCAN+rVV10 relaxation in VASP, 6 runs (98 to 103 atoms): 596 to 1,356 s each on 16 vCPUs (AMD EPYC).", "r²SCAN response to a field in VASP, 4 runs (98 to 103 atoms): 2,577 to 6,155 s each on 16 vCPUs (AMD EPYC).", "r²SCAN+rVV10 force constants in VASP, 4 runs (98 to 103 atoms): 956 to 1,408 s each on 16 vCPUs (AMD EPYC).", "r²SCAN+rVV10 elastic constants in VASP, 6 runs (98 to 103 atoms): 1,080 to 2,565 s each on 16 vCPUs (AMD EPYC).", "HSE06 levels in VASP, 4 runs (98 to 103 atoms): 334 to 826 s each on 16 vCPUs (AMD EPYC).", "r²SCAN optical spectrum in VASP, 4 runs (98 to 103 atoms): 807 to 1,560 s each on 16 vCPUs (AMD EPYC, Intel Xeon)."]}